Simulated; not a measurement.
{"formula": "CaGaF5", "space_group": "C2/c", "property": "effective masses", "method": {"name": "r²SCAN without spin–orbit coupling or phonons, as the bare bands' conductivity masses, averaged over each edge's carriers at 300 K", "program": "The DFT code and BoltzTraP2 26.3.1", "known_error": "We have no test on bands as narrow as its holes', whose masses depend strongly on the functional, and whose real carriers often hop as small polarons, while in our tests the electrons' masses of 12 semiconductors were 8% off HSE06's."}, "notes": ["A carrier's mass is the harmonic mean over directions.", "The distance to the next band is the least at one k-point, among the states within 0.1 eV of the edge.", "The remaining notes are on the crystal's structure and ground state.", "The gap of a halide in r²SCAN is typically 25 to 35% too narrow, by our tests."], "caution": "The crystal's structure or ground state is in some doubt; see the notes after the results.", "values": {"electron_mass_mₑ": 0.61, "electron_masses_by_direction_mₑ": {"along c": 0.59, "normal to the bc plane": 0.62, "along b": 0.62}, "electron_density_of_states_mass_mₑ": 0.6, "effective_density_of_conduction_states_at_300_K_per_cm3": 1.2e+19, "conduction_bottom_at": "Γ", "distance_to_the_next_conduction_band_eV": 2.72, "hole_mass_mₑ": 8.4, "hole_masses_by_direction_mₑ": {"at 10° from the normal to the bc plane": 5.3, "along b": 7.6, "at 10° from c": 27}, "hole_density_of_states_mass_mₑ": 7.9, "effective_density_of_valence_states_at_300_K_per_cm3": 5.6e+20, "valence_top_at": "Γ", "distance_to_the_next_valence_band_eV": 0.0}, "structure": {"cell": {"a": 8.915, "b": 6.408, "c": 7.56, "beta": 115.21}, "sites": [["Ca", "4e", 0, 0.4552, 0.25], ["Ga", "4a", 0, 0, 0], ["F", "4e", 0, 0.0739, 0.25], ["F", "8f", 0.0126, 0.2924, 0.9714], ["F", "8f", 0.2271, 0.0206, 0.6173]], "relaxed_in": "r²SCAN", "starting_structure": "a calculated one from the Open Quantum Materials Database"}, "ground_state": {"method": "r²SCAN", "program": "dft", "energy_above_hull_meV_per_atom": 0, "magnetic_order": "none"}, "notes_on_the_results": {"notes": ["The remaining notes are on the crystal's structure and ground state.", "The crystal's relaxation moved far from the starting structure."]}, "run_times": {"this_property": ["r²SCAN single point with band energies, 5 runs (14 atoms, 60 k-points): from 7 s (bands at 78 k-points) to 18 s (bands at 320 k-points) on 16 vCPUs (AMD EPYC), summing to 64 s.", "BoltzTraP2, band interpolation and Boltzmann transport (14 atoms, 8 bands, 497 irreducible k-points): 6 s on 4 vCPUs (AMD EPYC).", "Together these used 17 vCPU-minutes."]}}